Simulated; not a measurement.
{"formula": "Sr3AlSb3", "space_group": "Pnma", "property": "band gap", "method": {"name": "HSE06, without phonons or spin–orbit coupling, but for the values that name the coupling", "program": "dft", "known_error": "In our tests on 27 semiconductors to which it gave under 1 eV, HSE06 missed the measured gap by 0.2 eV on average."}, "notes": ["The change that spin–orbit coupling makes to the gap is from HSE06 made self-consistent with it.", "HSE06's band edges weren't searched for again with the coupling, so its gap with that may really be narrower.", "In our tests on 16 gaps under 4 eV, HSE06 with the coupling was 0.2 eV narrower than measured on average, and it can be 1 eV narrower in an ionic crystal."], "caution": "The crystal's structure or ground state is in some doubt; see the notes after the results.", "structure": {"cell": {"a": 13.489, "b": 4.672, "c": 14.79}, "sites": [["Sr", "4c", 0.065, 0.25, 0.1085], ["Sr", "4c", 0.2727, 0.25, 0.2807], ["Sr", "4c", 0.355, 0.25, 0.9918], ["Al", "4c", 0.0675, 0.25, 0.7039], ["Sb", "4c", 0.0345, 0.25, 0.3451], ["Sb", "4c", 0.1082, 0.25, 0.8856], ["Sb", "4c", 0.2467, 0.25, 0.619]], "relaxed_in": "r²SCAN+rVV10", "starting_structure": "a guess, made by putting other elements into another crystal's structure, and relaxing or resizing it with learned potentials"}, "values": {"band_gap_eV": 0.75, "gap_type": "direct", "valence_top_at": "Γ", "conduction_bottom_at": "Γ", "least_direct_gap_eV": 0.75, "band_gap_with_spin_orbit_eV": 0.58, "least_direct_gap_with_spin_orbit_eV": 0.58}, "measured": ["Measured on Sr3AlSb3 (Cmce): band gap 0.7 eV."], "ground_state": {"method": "r²SCAN+rVV10", "program": "dft", "energy_above_hull_meV_per_atom": 12, "band_gap_eV": 0.54, "band_gap_with_spin_orbit_eV": 0.4, "magnetic_order": "none"}, "notes_on_the_results": {"notes": ["The remaining notes are on the crystal's structure and ground state.", "The crystal lies 12 meV per atom above another structure of this formula, one from the Materials Project in space group Cmce.", "The ground state's band edges weren't searched for again with spin–orbit coupling, so its gap with that may be too wide."]}, "run_times": {"this_property": ["HSE06 single point with band energies (28 atoms, 6 k-points, bands at 4 k-points): 25 s on 32 vCPUs (Intel Xeon).", "HSE06 single point (28 atoms, 4 k-points): 17 s on 32 vCPUs (Intel Xeon).", "HSE06+SOC single point (28 atoms, 4 k-points): 92 s on 32 vCPUs (Intel Xeon).", "Together these used 71 vCPU-minutes."]}}